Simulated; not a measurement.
{"formula": "Sr2HgOsO6", "space_group": "R3", "property": "magnetic ground state among collinear orders", "method": {"name": "r²SCAN", "program": "dft", "known_error": "On insulators without a U in our tests, it told rightly whether a magnet has a net moment or is an antiferromagnet in 124 of 135, missed measured ordered moments by 0.4 μB on average, and gave an order to 9 of 22 that really have none. Its competing phases and elements may have used any of our builds. Put on one zero, their energies agreed within 0.13 meV per atom in nine of ten, but about one magnetic run in fifty ended in another state."}, "notes": ["The moments are spins alone, and a site's is that within a sphere whose radius is about 0.4 of its atom's shortest bond. That holds only a third to three quarters of a 4d or 5d ion's spin.", "A label such as O1 counts that element's sites, in the structure's order.", "The values with spin–orbit coupling rest on a further run, with no atom moved and the spins started along c. All the others leave it out.", "The magnetic orders were compared without spin–orbit coupling, which is strong on Os, and can change which is lowest."], "caution": "Some of these results are doubtful; see the notes after them.", "structure": {"cell": {"a": 5.928, "c": 16.236}, "sites": [["Sr", "3a", 0, 0, 0], ["Sr", "3a", 0, 0, 0.4896], ["Hg", "3a", 0, 0, 0.2134], ["Os", "3a", 0, 0, 0.7975], ["O", "9b", -0.0086, 0.2666, 0.7413], ["O", "9b", 0.0708, 0.6571, 0.5449]], "relaxed_in": "r²SCAN", "starting_structure": "a calculated one from the Alexandria database"}, "values": {"magnetic_order": "antiferromagnetic", "kind_of_order_is_decided_in_this_method": true, "net_moment_μB_per_formula_unit": 0.0, "site_moments_μB": {"Os": [0.69, -0.69], "O1": [0.18, -0.18, 0.08, -0.08], "O2": 0.0}, "with_spin_orbit": {"sizes_of_spin_moments_μB": {"Os": 0.65, "O": {"from": 0.01, "to": 0.17}}}, "without_it_on_the_same_k_points": {"sizes_of_spin_moments_μB": {"Os": 0.69, "O": {"from": 0.01, "to": 0.18}}}, "list_of_orders_from_another_structure_or_filling": [{"order": "spins opposed in 2/3 of the Os–Os pairs at 5.93 Å and 1/3 at 6.32 Å", "energy_meV_per_magnetic_atom": -14.7}, {"order": "the ground state's order (spins opposed in 2/3 of the Os–Os pairs at 5.93 Å and half at 6.32 Å)", "energy_meV_per_magnetic_atom": -13.6}, {"order": "spins opposed in 2/3 of the Os–Os pairs at 5.93 Å and 2/3 at 6.32 Å", "energy_meV_per_magnetic_atom": -12.9}, {"order": "parallel spins", "energy_meV_per_magnetic_atom": 0}]}, "ground_state": {"method": "r²SCAN", "program": "dft", "energy_above_hull_meV_per_atom": 91}, "notes_on_the_results": {"notes": ["By their coarse meshes of k-points, the list's energies can be several meV off.", "The runs in the list of orders had another structure, spin state or filling of the orbitals than the ground state, so their energies don't measure the coupling of its spins.", "Spins are opposed in 2/3 of the Os–Os pairs at 5.93 Å and in half at 6.40 Å.", "This is the lowest state found from eight collinear starts. The list's distances and energies, per Os, are from rougher runs with fewer k-points, on the structure to which parallel spins first relaxed. With the two compared states relaxed and with the full k-points, this state lies 41 meV per Os below parallel spins. The order that is lowest in the list has no final run to set against this one, so the pattern of the opposed spins is in doubt. The list leaves out further states, from +3.2 up.", "Parallel spins gain 20 meV per Os on leaving the crystal's symmetry, under which the electrons share a degenerate level's orbitals equally. That comes from filling some of those orbitals rather than others, together with the distortion, and mostly from the filling if the atoms hardly move. The comparison of the orders allows for it.", "In its magnetic order, a distortion strains the crystal by up to 0.9% and shifts atoms by up to 0.08 Å, which is averaged out in the structure that is given. Before that averaging, Os has 6 O at 1.83 to 2.06 Å.", "The ground state's band edges weren't searched for again with spin–orbit coupling, so its gap with that may be too wide.", "Without a U, the gap in r²SCAN of a compound with moments on an open d shell can be several times too narrow."]}}